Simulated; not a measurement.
{"formula": "La2Ru", "space_group": "Pnma", "property": "relaxed structure and formation energy", "method": {"name": "r²SCAN", "program": "dft", "known_error": "On alloys and other crystals with few anions or none in our tests, it missed measured formation enthalpies by 0.05 eV per atom and volumes by 1.5% on average. Its competing phases and elements may have used any of our builds. Put on one zero, their energies agreed within 0.13 meV per atom in nine of ten, but about one magnetic run in fifty ended in another state."}, "notes": ["A learned potential took the relaxation's first steps, and DFT finished it. No distortion of lower symmetry was looked for, except any that an order of spins or orbitals brings, so the crystal may be unstable against one.", "The hull is built from a list of measured and predicted phases of these elements, in the same method. Most of those were relaxed by a learned potential and then loosely by DFT, which in a few left the potential's cell as it was.", "In our tests the cohesive energies of 22 transition metals missed by 0.4 eV per atom on average, and a compound carries its elements' errors in proportion.", "The states at the Fermi level are averaged over about 0.1 eV.", "A label such as La1 counts that element's sites, in the structure's order.", "The formation energy is relative to double hcp La and hcp Ru.", "Our list of phases has no other structure of this formula, so none was compared."], "structure": {"cell": {"a": 7.353, "b": 5.387, "c": 8.454}, "sites": [["La", "4c", 0.033, 0.25, 0.1563], ["La", "4c", 0.1243, 0.25, 0.6068], ["Ru", "4c", 0.2455, 0.25, 0.9333]], "relaxed_in": "r²SCAN", "before_relaxation": {"source": "a calculated one from the Open Quantum Materials Database", "space_group": "Pnma", "cell": {"a": 7.347, "b": 5.276, "c": 8.569}, "sites": [["La", "4c", 0.0238, 0.25, 0.1594], ["La", "4c", 0.1284, 0.25, 0.603], ["Ru", "4c", 0.2475, 0.25, 0.9318]]}}, "values": {"formation_energy_eV_per_atom": -0.319, "energy_above_hull_meV_per_atom": 0, "cohesive_energy_eV_per_atom": 5.04, "band_gap_eV": 0.0, "states_at_fermi_level_per_eV_per_atom": 0.61, "unenhanced_sommerfeld_coefficient_mJ_per_K2_per_mol_of_atoms": 1.43, "density_g_per_cm3": 7.51, "volume_Å3_per_atom": 27.91, "magnetic_order": "none", "dimensions_of_bonding": 3, "is_polar": false, "nearest_neighbours_Å": {"La–Ru": 2.45}, "neighbours": {"La1": "3 Ru (1 at 2.45 and 2 at 3.47 Å) and 10 La at 3.55 to 4.00 Å [2 more Ru at 3.92 Å]", "La2": "4 Ru (1 at 2.81, 1 at 2.90 and 2 at 3.21 Å) and 8 La at 3.55 to 3.87 Å", "Ru": "7 La (1 at 2.45 and 6 at 2.81 to 3.47 Å)"}, "lowest_mixture_of_other_formulas": [{"formula": "La7Ru3", "space_group": "Pnma", "share_of_atoms": 0.833, "formation_energy_eV_per_atom": -0.297, "structure_is_from": "the Materials Project"}, {"formula": "LaRu", "space_group": "P6_3/mmc", "share_of_atoms": 0.167, "formation_energy_eV_per_atom": -0.244, "structure_is_from": "OQMD"}], "energy_above_that_mixture_meV_per_atom": -31}, "notes_on_the_results": {"notes": ["The relaxed crystal is itself among the listed phases, one from OQMD.", "No lower state came from starting with parallel spins."]}, "run_times": {"relaxation_and_ground_state": ["The learned potential PET-MAD, first guess at the structure, which DFT may not use (12 atoms): 15 s on 4 vCPUs (AMD EPYC).", "r²SCAN single point, 3 runs (12 atoms): from 14 s (120 k-points, light settings) to 29 s (120 k-points, spin-polarised, light settings) on 4 vCPUs, summing to 62 s.", "r²SCAN single point, 2 runs (12 atoms): 11 s (120 k-points, spin-polarised, light settings) and 13 s (280 k-points) on 16 vCPUs (AMD EPYC).", "r²SCAN relaxation (12 atoms, 120 k-points, 8 steps): 21 s on 16 vCPUs (AMD EPYC).", "r²SCAN single point with band energies (12 atoms, 144 k-points, bands at 150 k-points): 1.9 min on 4 vCPUs (Intel Xeon Platinum 8124M).", "Together these used 25 vCPU-minutes."]}}